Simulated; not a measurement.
{"formula": "CuIn2PS2", "space_group": "I-4m2", "property": "doping limits", "method": {"name": "r²SCAN supercells of the charged native defects, at one k-point, corrected for their size, and set against HSE06's band edges", "program": "VASP 6.6.1, with our DFT code for the band edges and the permittivity, and pydefect 0.10.1 for the correction", "known_error": "Where two crystals' limits differed by 0.75 eV or more, the one with the lower value had reached the higher measured carrier density in 26 of 26 p-type pairs, mostly against three oxides, and 36 of 47 n-type ones, and in wide gaps the limits can be too hopeful by 0.7 eV or more."}, "notes": ["The limits are from vacancies of Cu, In, P and S; interstitial Cu, In, P and S; the antisites S on P, S on Cu, S on In, P on Cu, P on In, Cu on S, Cu on P, In on S, In on Cu, P on S, Cu on In and In on P. Net charges are in brackets, with any spin. With its electrons paired, each is taken at its usual charges, or, if it has none, at growing charges of both signs, up to one that is too great for it, and beyond 4 only as far as its ions' full charges lead. Unpaired electrons are tried where one of those states has a level for them. A listed state needn't be the defect's stable one anywhere in the gap, and at a high charge may include carriers that the host traps beside it. The supercell has 54 atoms, and its images lie 12.0 Å apart. There, at one mean-value k-point, away from Γ, VASP relaxed 105 defect structures with PBEsol, and then, with r²SCAN, each defect's best at each charge that it held. A relaxation stops, often at its first step in the second functional, once it is predicted to gain under 4 meV more in the first or 8 meV in the second, and that gain is counted. One that runs out of steps may have up to 50 meV left. The size correction (after Kumagai and Oba) uses a static permittivity of 11.1 to 11.8 by axis, from our DFT code's perturbation theory with r²SCAN. That functional gives this crystal a direct gap of only 0.22 eV, so the permittivity is a rough one, from a coarse k-mesh that avoids the points of high symmetry.", "A limit is the Fermi level at which the first of these native defects costs nothing, and says nothing of whether a dopant dissolves or is shallow.", "The remaining notes are on the crystal's structure and ground state.", "r²SCAN puts Cu's and Ag's filled d levels too high, so such a compound's gap is typically 0.6 to 1.1 eV too narrow, and can close."], "structure": {"cell": {"a": 4.039, "c": 16.707}, "sites": [["Cu", "2a", 0, 0, 0], ["In", "4e", 0, 0, 0.3409], ["P", "2c", 0, 0.5, 0.25], ["S", "4f", 0, 0.5, 0.5699]], "relaxed_in": "r²SCAN", "starting_structure": "a calculated one, made by putting other elements into a structure from the Materials Project or the Crystallography Open Database and relaxing it with the learned potential PET-OMat"}, "values": {"host_band_gap_eV": 0.98, "p_type_limit_above_valence_band_eV": 0.43, "n_type_limit_below_conduction_band_eV": -0.4, "growth_for_these_limits": "the best for each doping"}, "ground_state": {"method": "r²SCAN", "program": "our DFT code", "energy_above_hull_meV_per_atom": 16, "magnetic_order": "none"}, "notes_on_the_results": {"notes": ["Aligned by the mean electrostatic potential, HSE06's valence-band top lies 0.64 eV below r²SCAN's, and its conduction-band bottom 0.10 eV above r²SCAN's, whose gap is 0.24 eV with the supercell's settings. The chemical potentials are bounded by the crystal's competing phases, calculated in our DFT code with r²SCAN at 0 K. Any lower form of its own formula is ignored. These energies put the crystal 16 meV per atom above its competing phases of other formulas, which is within the functional's error, so it is taken as level with them, which narrows the chemical potentials' range or fixes them.", "p-type limit: 0.43 eV, counted from the valence-band top into the gap. With the Fermi level there, S on P (+) costs nothing. This is with chemical potentials, counted from the elements at 0 K, of −0.08 eV for Cu, −0.54 eV for In, −0.22 eV for P and −0.97 eV for S, in equilibrium with solid InP from the Materials Project, solid CuInS₂ from the Materials Project, solid Cu₂P from Alexandria and solid CuP₂ from the Materials Project. The limit depends on how stable solid Cu₂P really is, for which only a predicted structure was used.", "In that growth, with the Fermi level at the valence-band top, the formation energies, in the order in which the donors would pin it, are −0.43 eV for S on P (+), −0.60 eV for In on Cu (2+), 1.81 eV for In on S (3+), 0.70 eV for interstitial Cu (+), 0.72 eV for In on Cu (+, spin 1/2), 2.02 eV for P on Cu (2+), 1.13 eV for In on S (+), 4.19 eV for interstitial P (3+), 1.55 eV for Cu on S (+), 1.97 eV for interstitial P (+), 2.29 eV for P on Cu (+, spin 1/2), 3.01 eV for S on Cu (+) and 3.56 eV for interstitial In (+). Where a defect costs more at a greater charge, by these energies it never takes that charge with the Fermi level in the gap. S on P (+) has 4 In at 2.59 to 2.62 Å, where P had 4 In at 2.53 Å.", "n-type limit: −0.40 eV, counted from the conduction-band bottom into the gap, and so inside the band. Only with the Fermi level there would the Cu vacancy (−) and Cu on In (2−) cost nothing. This is with chemical potentials, counted from the elements at 0 K, of −0.06 eV for Cu, −0.30 eV for In, −0.45 eV for P and −1.10 eV for S, in equilibrium with solid InP from the Materials Project, solid CuInS₂ from the Materials Project and solid InS from the Materials Project.", "In that growth, with the Fermi level at the conduction-band bottom, the formation energies, in the order in which the acceptors would pin it, are 0.40 eV for the Cu vacancy (−), 0.80 eV for Cu on In (2−), 0.53 eV for P on S (−), 1.59 eV for the P vacancy (2−, spin 1/2), 2.43 eV for the P vacancy (3−), 2.47 eV for the In vacancy (3−), 1.88 eV for the S vacancy (2−), 1.03 eV for the P vacancy (−), 3.52 eV for Cu on S (3−), 2.69 eV for Cu on P (2−), 2.81 eV for the In vacancy (2−, spin 1/2), 1.43 eV for Cu on In (−, spin 1/2), 4.34 eV for In on S (3−), 1.48 eV for the S vacancy (−, spin 1/2), 2.97 eV for Cu on S (2−, spin 1/2), 2.98 eV for In on S (2−, spin 1/2), 3.18 eV for In on P (2−), 5.04 eV for interstitial P (3−), 1.88 eV for In on S (−), 2.03 eV for Cu on S (−), 4.19 eV for interstitial P (2−, spin 1/2), 4.43 eV for interstitial S (2−), 2.24 eV for Cu on P (−, spin 1/2), 2.44 eV for interstitial P (−), 2.56 eV for In on P (−, spin 1/2) and 3.57 eV for interstitial S (−, spin 1/2). Where a defect costs more at a greater charge, by these energies it never takes that charge with the Fermi level in the gap. Around the Cu vacancy (−), its 4 nearest S (at first 2.33 Å away) move by under 0.05 Å on average.", "The S vacancy (2+), the S vacancy (+), the P vacancy (3+), the P vacancy (+), the P vacancy (2+), interstitial P (2+), interstitial In (3+), interstitial In (2+), S on Cu (3+), S on Cu (2+), S on In (3+), S on In (+), S on In (2+), P on Cu (4+), P on Cu (3+), P on In (2+), P on In (+), Cu on S (3+), Cu on S (2+), Cu on P (2+), Cu on P (+), In on S (5+), In on S (2+) and In on S (4+) are left out, since each doesn't hold that charge here, and takes electrons from the valence band or from distant atoms. Cu on P (4−) and Cu on P (3−) are left out, since each doesn't hold that charge here, and gives electrons to the conduction band or to distant atoms. Whether a defect holds a charge was tested only in PBEsol or r²SCAN, so a state that is left out might be held with the Fermi level between r²SCAN's band edge and HSE06's. Both limits lie beyond r²SCAN's own band edges, so such a state could pin the Fermi level sooner. A hole or an electron in a wide orbital that is made of a band's own states is taken to move with that band's edge from r²SCAN to HSE06. The formation energies above include that change, which is 1.28 eV for interstitial P (3+), 0.10 eV for In on Cu (+, spin 1/2), 0.64 eV for the In vacancy (2−, spin 1/2), 0.64 eV for Cu on In (−, spin 1/2), 0.20 eV for In on S (3−) and 0.10 eV for In on S (2−, spin 1/2)."]}, "run_times": {"this_property": ["Our DFT code, r²SCAN single point (6 atoms, 64 k-points): 7 s on 4 vCPUs (AMD EPYC).", "Our DFT code, HSE06 single point with band energies, 2 runs (6 atoms, 147 k-points): 39 s (bands at 1 k-point) and 53 s (bands at 3 k-points) on 16 vCPUs (AMD EPYC).", "Our DFT code, HSE06 single point (6 atoms, 147 k-points): 48 s on 16 vCPUs (Intel Xeon).", "Our DFT code, r²SCAN single point with band energies (6 atoms, 147 k-points, bands at 4 k-points): 7 s on 4 vCPUs (AMD EPYC).", "Our DFT code, r²SCAN DFPT permittivity and Born charges with their ground state (6 atoms, 64 k-points): 2.6 min on 4 vCPUs (AMD EPYC).", "Our DFT code, r²SCAN DFPT Γ-point phonons with their ground state (6 atoms, 64 k-points): 11 min on 4 vCPUs (AMD EPYC).", "pydefect, finite-size charge corrections, 145 runs: 2 to 4 s each on 4 vCPUs, summing to 5.3 min.", "Its runs, timed or not, include those on the perfect crystal, and any on an element, but not those behind its hull of competing phases."]}}